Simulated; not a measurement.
{"film": "Rh", "face": "Rh(111)", "precursor": "Rh(hfac)(CO)2", "co_reactants": ["Zn(C2H5)2"], "abbreviations": {"Hhfac": "hexafluoroacetylacetone (enol), C5H2O2F6", "hfac": "hexafluoroacetylacetonate, C5HO2F6"}, "about": "A calculated cycle of thermal atomic layer deposition (ALD), in growth on one face of the film itself, so it says nothing of nucleation on another material. Its values are calculated, and use a measurement only where they say so. The precursor and the process may never have been tried, and volatility wasn't calculated. * marks an adsorbed species, (g) a gas and (s) a solid. Formulas show which atoms are joined, and no multiple bonds.", "caveat": "In rev-vdW-DF2's tests of this slab with Cl, CO and an adatom, a finer k-mesh than the energies' moved an energy of adsorption by up to 0.01 eV (0.6%), a wider cell (where the site was the same) by 0.04 eV (2.1%), and more held layers by 0.06 eV (3.0%), where the percentages are of those energies' mean size. The clean slab has no moment in rev-vdW-DF2, but r²SCAN+rVV10 has a magnetic state that is 3 meV an atom lower, which isn't used.", "series": ["Thermal ALD on Rh(111) with Zn(C2H5)2, in which the metal's precursor changes", "Thermal ALD on Rh(111) from Rh(hfac)(CO)2, in which the co-reactant changes", "Thermal ALD from Rh(hfac)(CO)2 and Zn(C2H5)2, in which the film or its face changes"], "conditions": "Rh(hfac)(CO)2 at 10 Pa for 2 s, then Zn(C2H5)2 at 100 Pa for 10 s, each followed by 5 s in vacuum.", "method": {"slab": "The slab was cut from the crystal at rev-vdW-DF2's lattice (a = 3.811 Å), and is 6.6 Å thick, with its lowest 50% of atoms held.", "dft": "Plane-wave PAW DFT in our DFT code. Each adsorbed fragment and each step was calculated alone on a slab about 11 to 14 Å wide. Learned potentials proposed poses and paths, and rev-vdW-DF2 gave the structures and the adsorbates' harmonic vibrations. r²SCAN+rVV10, optB88-vdW and RPBE are single points on those. optB88-vdW is close kin to rev-vdW-DF2, so their agreement shows little. RPBE has no dispersion, and can leave a molecule unbound on those structures, which acts as a false barrier to its landing, so its kinetics means little for bulky precursors.", "network": "The steps were listed by rule: the loss of each ligand, the scissions of small fragments, chosen transfers of H and of ligands, and the ways to volatile products. A step outside that list may be faster. A metal complex or silane that any of our cycles doses is taken only in the pose in which it lands, even where a step makes it on the face. Some have a form that is lower by 0.2 to about 2 eV, so such a step can be far too slow. A larger ligand breaks down only by the one or two routes that a rough search with the learned potential PET-MAD found easiest, and takes H in one order. That choice matters: for one Ru precursor, adding other cycles' carbon fragments cut the growth 7 to 600 times, and the precursor's own deposition thousands of times. The co-reactant by itself runs on all this cycle's steps, which depend on the precursor's ligands, so its own deposit, and whether growth counts as self-limited, can differ greatly between cycles on one face.", "rates": "Harmonic transition-state theory, on the adsorbates' own modes less a saddle's lowest, with those under 50 cm⁻¹ raised to that, and ideal gases with their full entropy. There's no tunnelling, and equivalent paths count once. Diffusion and a molecule's landing in its adsorbed state are assumed to have no barrier. An atom joins or leaves a solid, with no barrier, as a bare adatom. On a flat face a lone one usually lies well above the solid, so the last ligand may leave more easily at a real step or island. A metal atom can also do so with one of the face's O, as at a kink, and in a further run with one halogen. Either can give etching, which may or may not be real. Where DFT's layers of a compound film's own elements, or of Al or Zn, gather into islands, atoms also pass straight between those and the solids, which can speed etching as well as growth, though a step's values are a lone adatom's. Other atoms first have to leave theirs.", "simulation": "Our own mean-field rate equations, with 15 sites a nm² and nothing fitted to measurements, ran from the clean face for up to 100 cycles. Residues can go on building up for thousands, so even a growth that isn't marked as still changing may later fall, or stop. By-products never return, one with a metal, Si or B but no C or H leaves no faster than its vapour pressure in that functional allows (where it isn't also a reactant, and the calculated solids and 100 Pa of O2 can make it up; RPBE's is often many powers of ten above the others', and can give false etching), and the face keeps its structure. In a cycle, residues stay on top and block the face, and a solid that their chemical potentials favour is only noted. The precursor was also run by itself, on the steps that all its cycles on this face share, and once more with its metal's carbides, nitrides, oxides and phosphides free to grow and one atomic layer of the film within reach. Any carbon of its own can also become graphite, with no barrier, in a third such run, and in no other. In those three its own O, and its N except on a nitride, are crowded as its other fragments are. No other solid has a surface of its own, so the model can miss the growth of an oxide that ends a real window. The cycles ended sooner only where they repeated exactly, or were very slow to integrate. Any others are marked as still changing if their deposit varied by over 5% plus 0.005 atoms a nm² in the last 30, unless they swing. A swing's mean can depend on the time steps. Bare foreign adatoms that are under 1e-20 a site name no solid, unless the face also holds islands of them, or bare carbon chains.", "crowding": "A fragment's binding weakens as in DFT's layers of it, or of one with the same two or more atoms other than H, and steeply beyond the densest, which a small cell can make too sharp for a large ligand. Any other, and NH3, is raised by the layer's spreading pressure times its van der Waals footprint, and if it's volatile by at most its binding. Any attraction in DFT's layers is left out, unless single atoms gather into islands. A gas with a calculated vapour pressure counts as volatile above 1e-4 Pa, a sharp switch that can itself start or stop the growth. Only this cycle's own layers lend their curves, so another cycle on this face may crowd the same fragment differently. A molecule that may lie on top of the layer takes almost no room, so one that evaporates slowly can pile up past a layer. A metal complex's saddle is raised as its reactants are, and any other by the mean of its two sides. There are no hydrogen bonds between unlike species, so NH3 and H2O are hindered too much. In 5678 of our rev-vdW-DF2 calculations of a fragment or a saddle in a layer of another, made after this rule was chosen, the mean rise was 0.52 eV, and 0.80 eV by this rule, whose mean error was 0.50 eV (77% of the rises' mean size). 40% of those layers were of O, CO, Cl or F, and 75% on pure metals. A full layer can jam, since a step's products need their whole size in it, which can give a false lack of growth. Growth can be very sensitive to those sizes: making one residue 7% smaller cut one cycle's a hundredfold, and giving fragments that differ only in H their own sizes, in place of one, moved some onsets by over 200 K, in several functionals alike. The model also assumes that H crowds only H, that bare metal atoms crowd only each other, that a co-reactant's own O, N, halogen, Si, B, Al or Zn species crowd only each other (but for O beside a halide or oxide precursor), and that all the rest crowd each other. In DFT's layers those groups do crowd each other. The assumption stands in for a real layer's defects and for reactions on top of it, so the groups' amounts can add up to more than a real face holds. One further run has a single group. Where a layer was calculated in two cells, and its lone fragment binds more strongly in the wider one than in the narrower, that gain is left out, as is any smaller repulsion."}, "checks_against_measurements": ["This model missed our pass mark against published processes (70% of each outcome right, and temperatures within 50 K, better than guessing their median and 75% in order). So did an earlier version, whose cases guided its changes. It ran at its own doses, on flat faces, and is fitted to no case, but wasn't built blind to any. Growth counted, self-limited or not, at any temperature that the paper tried, unless one foreign solid stayed favoured. The figures are rev-vdW-DF2's. Its new cases are too few for a pass. Of 6 processes that grew the metal, it grew it in 3, but all of those are just old cases with one more dose. In 6 that grew an oxide or a nitride, it grew no metal, but nothing else either. For 7 precursors, its temperatures of decomposition were a mean 219 K from the published ones (42% of the absolute temperature; +162 K with its sign), or 120 K (23%; +40 K) if their carbon can become graphite, against 85 K for guessing their median. Many of the published ones are only upper bounds, and one is disputed. On the old cases, which are no test of the changes, it grew the metal in 19 of the 24 that did (RPBE in 4, and rev-vdW-DF2 in 2 if every adsorbate crowds every other), and wrongly in 3 of the 11 that didn't. It was off by 78 K (16%; +58 K) in 18 lowest reported temperatures of growth, against 47 K for guessing, and by 267 K (50%; +255 K) in 8 of decomposition, or 126 K (24%; +37 K) with graphite, against 86 K. Temperatures outside 50 to 650 °C count as those ends, and without graphite 9 of the 15 precursors didn't decompose below 650 °C. Most of the processes that grew the metal burn the ligands of Ru, Rh or Ir, and none confirms the model's growth from a chloride, or of a silicide or an aluminide.", "Against the tabulated enthalpies of 26 whole reactions of 12 precursors (halides, carbonyls and RuO₄), for each molecule of precursor, the mean absolute error was 1.57 eV (47% of the mean size) in rev-vdW-DF2, 1.59 (47%) in r²SCAN+rVV10, 1.94 (57%) in optB88-vdW and 1.76 (52%) in RPBE. Every one was too far uphill in every method, so the methods' spread doesn't show this error. VASP repeated three of them in all but RPBE, and was a further 0.05 to 0.36 eV uphill (2% to 13% of the error). In rev-vdW-DF2, 93 differences between them of over 0.3 eV (5.1 on average) were 15% off, and 95% had the right sign. So rev-vdW-DF2 missed our pass mark (0.5 eV and 15%). For 3 that burn two precursors' ligands, the mean absolute error was 5.53 eV (8.9% of the mean size) in rev-vdW-DF2, 4.46 (7.1%) in r²SCAN+rVV10, 5.67 (9.1%) in optB88-vdW and 4.88 (7.8%) in RPBE. So rev-vdW-DF2 missed our pass mark (the same).", "Against 15 barriers of small molecules on Ru, Rh, Ir and NiAl, derived from measurements (three are those of functionals that match molecular beams, one of them RPBE), the mean absolute error was 0.41 eV (46% of the mean size) in rev-vdW-DF2, 0.50 (55%) in r²SCAN+rVV10, 0.35 (39%) in optB88-vdW and 0.16 (18%) in RPBE. On average rev-vdW-DF2 put the 7 from the gas 0.56 eV (77%) too low, the 5 splittings on the surface 0.29 eV (31%) too low and the 3 recombinations 0.28 eV (22%) too high. In rev-vdW-DF2, 29 differences between them of over 0.2 eV (0.87 on average) were 58% off, and 86% had the right sign. So rev-vdW-DF2 missed our pass mark (0.2 eV and 25%, with differences under 50% off and 85% right in sign). RPBE met it. Trends between faces are barely tested. No measured case had a halogen, a precursor or a large ligand, or was on Mo or a silicide.", "Against 9 binding energies of H, O and small molecules on Ru, Rh and Ir, derived from measurements, the mean absolute error was 0.33 eV (29% of the mean size) in rev-vdW-DF2, 0.49 (43%) in r²SCAN+rVV10, 0.33 (29%) in optB88-vdW and 0.29 (25%) in RPBE. In rev-vdW-DF2, all of them were too strong. RPBE's error is mostly that of NH₃ and two alkanes, which it binds too weakly or not at all. In rev-vdW-DF2, 7 differences between them of over 0.2 eV (0.61 on average) were 25% off, and 100% had the right sign. So rev-vdW-DF2 missed our pass mark (0.2 eV and 25%, with differences under 50% off and 85% right in sign). Trends between faces are barely tested. No measured case had a halogen, a precursor or a large ligand, or was on Mo or a compound."], "this_network": {"fragments": 61, "steps": {"with a saddle": 87, "with an estimated top": 1, "dropped, since a fragment of theirs falls apart by itself": 2}, "layers": 14}, "how_steps_are_given": "Each functional's list is the reaction energy and the barrier (electronic, in eV), and log10 of the rate constant per second at 200, 300 and 400 °C. All are for the bare face, and count from reactants that lie apart, so crowding changes them. A rate is the constant times each reactant's coverage, and a landing's is for one site at its dose's pressure. The bonds and the prefactor are rev-vdW-DF2's, and the prefactor goes with the electronic barrier at 300 °C. The lists of fastest steps rank only scissions, chosen transfers and desorption, and not additions or most other reverse steps, which may be faster.", "cycle": {"simulation": "rev-vdW-DF2's at 375 °C", "outcome": "self-limited growth, with solid C favoured", "its last cycle's balance for each Rh atom, to two figures, without traces but with side reactions, which an endless supply of gas can make huge": "Rh(hfac)(CO)2(g) + 270000 Zn(C2H5)2(g) → Rh(s) + 0.98 Zn(C2H5)(hfac)(g) + 270000 Zn(g) + 360000 C2H4(g) + 130000 C2H6(g) + 55000 C2H2(g) + 2 CO(g) + 200000 H2(g) + 0.28 CH4(g)", "route": "One closed route along that cycle's net flows, for one unit of Rh. Others run beside it, so its net reaction needn't be the balance.", "net": {"reaction": "Rh(hfac)(CO)2(g) + Zn(C2H5)2(g) → Rh(s) + Zn(C2H5)(hfac)(g) + 1/2 C2H4(g) + 1/2 C2H6(g) + 2 CO(g)", "electronic energy, and free energy at 200, 300 and 400 °C with each gas at 1 bar, in eV": {"rev-vdW-DF2": [0.47, -1.01, -1.3, -1.58], "r²SCAN+rVV10": [0.49, -0.99, -1.27, -1.55], "optB88-vdW": [0.44, -1.04, -1.32, -1.6], "RPBE": [0.61, -0.87, -1.15, -1.43]}, "agreement": "The functionals agree on the sign at 300 °C, where they differ by up to 0.17 eV, or 13% of its mean size.", "by_other_methods": {"about": "Enthalpy at 298 K, partly from measurement. The gases and the solid's free atoms are in each method, in Gaussians, with rev-vdW-DF2's vibrations. The atoms condense by their elements' measured enthalpies of sublimation (CRC Handbook, 2000), and a compound forms from its elements in rev-vdW-DF2. It has no spin–orbit coupling, whose lowering of a heavy atom would put deposition further downhill. No rate or simulation uses it. Against the tabulated enthalpies of 12 reductions of gaseous halides and oxides by H₂, the mean absolute error was 0.46 eV (20% of the mean size) in ωB97M-V, 0.55 (23%) in ωB97M(2) and 0.35 (15%) in CCSD(T). So ωB97M-V missed our pass mark (0.5 eV and 15%). On the 26 reactions by which the slabs' methods were checked, the mean absolute error was 0.72 eV (21% of the mean size) in ωB97M-V, 0.85 (25%) in ωB97M(2) and 0.32 (9.4%) in CCSD(T). On the 3 that burn ligands, the mean absolute error was 1.68 eV (2.7% of the mean size) in ωB97M-V, 1.68 (2.7%) in ωB97M(2) and 0.32 (2.1%) in CCSD(T) (on the 1 that gave a value). No scored case had Rh or Ir.", "enthalpy_at_25_°C_eV": {"CCSD(T)": -0.43, "ωB97M-V": -0.8, "ωB97M(2)": -0.21}}}, "doses": [{"dose": "Rh(hfac)(CO)2", "sum": "Rh(hfac)(CO)2(g) + Zn* → Rh(s) + Zn(hfac)* + 2 CO(g)", "steps": [{"step": "Rh(hfac)(CO)2(g) → Rh(hfac)(CO)2*", "rev-vdW-DF2": [-3.38, 0.0, 3.6, 3.6, 3.5], "r²SCAN+rVV10": [-4.25, 0.0, 3.6, 3.6, 3.5], "optB88-vdW": [-3.41, 0.0, 3.6, 3.6, 3.5], "RPBE": [-0.41, 0.0, 1.5, 0.8, 0.3]}, {"step": "Rh(hfac)(CO)2* → Rh(hfac)(CO)* + CO*", "rev-vdW-DF2": [0.09, 0.4, 9.3, 10.0, 10.6], "r²SCAN+rVV10": [0.2, 0.44, 8.9, 9.7, 10.3], "optB88-vdW": [0.09, 0.38, 9.5, 10.2, 10.7], "RPBE": [-0.15, 0.27, 10.7, 11.2, 11.6], "bonds_at_the_saddle": "Rh–C 2.93 Å", "log10_prefactor": 13.5}, {"step": "Rh(hfac)(CO)* → Rh(hfac)* + CO*", "rev-vdW-DF2": [0.26, 0.46, 7.9, 8.7, 9.3], "r²SCAN+rVV10": [0.28, 0.48, 7.7, 8.6, 9.2], "optB88-vdW": [0.31, 0.51, 7.4, 8.3, 8.9], "RPBE": [0.29, 0.56, 6.8, 7.8, 8.5], "bonds_at_the_saddle": "Rh–O 2.78 Å", "log10_prefactor": 12.8}, {"step": "Rh(hfac)* → Rh* + hfac*", "rev-vdW-DF2": [0.09, 0.37, 8.2, 8.9, 9.4], "r²SCAN+rVV10": [0.03, 0.32, 8.7, 9.3, 9.7], "optB88-vdW": [0.15, 0.41, 7.7, 8.5, 9.0], "RPBE": [0.21, 0.54, 6.4, 7.4, 8.1], "bonds_at_the_saddle": "Rh–O 2.72 Å", "log10_prefactor": 12.1}, {"step": "Zn* + hfac* → Zn(hfac)*", "rev-vdW-DF2": [-0.06, 0.15, 11.0, 11.2, 11.4], "r²SCAN+rVV10": [-0.22, 0.19, 10.6, 10.9, 11.2], "optB88-vdW": [-0.08, 0.13, 11.2, 11.4, 11.6], "RPBE": [-0.03, 0.17, 10.7, 11.0, 11.3], "bonds_at_the_saddle": "Zn–O 2.72 Å", "log10_prefactor": 12.5}, {"step": "CO* → CO(g)", "times": "2", "rev-vdW-DF2": [2.1, 2.1, -5.7, -1.9, 0.7], "r²SCAN+rVV10": [2.3, 2.3, -7.8, -3.7, -0.8], "optB88-vdW": [2.0, 2.0, -4.6, -1.0, 1.5], "RPBE": [1.58, 1.58, -0.2, 2.7, 4.6], "log10_prefactor": 16.6}, {"step": "Rh* → Rh(s)", "reaction_energy_eV": {"rev-vdW-DF2": -1.55, "r²SCAN+rVV10": -1.62, "optB88-vdW": -1.47, "RPBE": -1.36}}]}, {"dose": "Zn(C2H5)2", "sum": "Zn(hfac)* + Zn(C2H5)2(g) → Zn(C2H5)(hfac)(g) + Zn* + 1/2 C2H4(g) + 1/2 C2H6(g)", "steps": [{"step": "Zn(C2H5)2(g) → Zn(C2H5)* + C2H5*", "note": "No minimum was found for Zn(C2H5)2*, whose pieces stand for it.", "rev-vdW-DF2": [-2.29, 0.0, 4.9, 4.8, 4.8], "r²SCAN+rVV10": [-2.63, 0.0, 4.9, 4.8, 4.8], "optB88-vdW": [-2.35, 0.0, 4.9, 4.8, 4.8], "RPBE": [-1.11, 0.0, 4.9, 4.8, 4.8]}, {"step": "Zn(C2H5)* → Zn* + C2H5*", "times": "1/2", "rev-vdW-DF2": [-0.15, 0.45, 7.5, 8.3, 8.9], "r²SCAN+rVV10": [-0.15, 0.36, 8.6, 9.2, 9.6], "optB88-vdW": [-0.14, 0.49, 7.1, 8.0, 8.6], "RPBE": [0.35, 0.85, 3.3, 4.8, 5.9], "bonds_at_the_saddle": "Zn–C 2.10 Å", "log10_prefactor": 12.3}, {"step": "Zn(hfac)* + C2H5* → Zn(C2H5)(hfac)*", "rev-vdW-DF2": [0.1, 0.24, 10.3, 10.7, 11.0], "r²SCAN+rVV10": [0.11, 0.24, 10.3, 10.7, 11.0], "optB88-vdW": [0.07, 0.21, 10.6, 10.9, 11.2], "RPBE": [-0.09, 0.03, 12.5, 12.5, 12.6], "bonds_at_the_saddle": "Zn–C 2.62 Å", "log10_prefactor": 12.8}, {"step": "Zn(C2H5)(hfac)* → Zn(C2H5)(hfac)(g)", "rev-vdW-DF2": [2.57, 2.57, -7.7, -2.9, 0.4], "r²SCAN+rVV10": [3.38, 3.38, -16.3, -10.0, -5.7], "optB88-vdW": [2.66, 2.66, -8.7, -3.7, -0.3], "RPBE": [-0.13, 0.0, 13.0, 13.1, 13.1], "log10_prefactor": 19.7}, {"step": "C2H5* → C2H4* + H*", "times": "1/2", "rev-vdW-DF2": [-0.37, 0.36, 9.6, 10.1, 10.5], "r²SCAN+rVV10": [-0.46, 0.32, 10.0, 10.4, 10.8], "optB88-vdW": [-0.28, 0.48, 8.4, 9.1, 9.6], "RPBE": [-0.21, 0.51, 8.0, 8.8, 9.4], "bonds_at_the_saddle": "C–H 1.33 Å", "log10_prefactor": 13.3}, {"step": "Zn(C2H5)* + H* → Zn* + C2H6*", "times": "1/2", "rev-vdW-DF2": [-0.15, 1.17, 0.5, 2.6, 4.1], "r²SCAN+rVV10": [-0.06, 1.2, 0.2, 2.4, 3.9], "optB88-vdW": [-0.22, 1.19, 0.3, 2.4, 4.0], "RPBE": [0.02, 1.38, -1.8, 0.7, 2.5], "bonds_at_the_saddle": "Zn–C 2.18 Å, C–H 1.64 Å", "log10_prefactor": 12.9}, {"step": "C2H4* → C2H4(g)", "times": "1/2", "rev-vdW-DF2": [1.26, 1.26, 3.3, 5.4, 6.9], "r²SCAN+rVV10": [1.49, 1.49, 0.7, 3.3, 5.1], "optB88-vdW": [1.23, 1.23, 3.6, 5.7, 7.2], "RPBE": [0.51, 0.51, 11.2, 12.0, 12.5], "log10_prefactor": 16.5}, {"step": "C2H6* → C2H6(g)", "times": "1/2", "rev-vdW-DF2": [0.29, 0.29, 11.2, 11.6, 11.9], "r²SCAN+rVV10": [0.4, 0.4, 10.1, 10.7, 11.1], "optB88-vdW": [0.35, 0.35, 10.6, 11.1, 11.5], "RPBE": [-0.22, 0.0, 13.0, 13.1, 13.1], "log10_prefactor": 14.2}]}]}, "competing_reactions": {"fastest_steps_of_each_reactant_and_ligand": {"Rh(hfac)(CO)2*": [{"step": "Rh(hfac)(CO)2* → Rh(hfac)(CO)* + CO*", "values": "as above"}, {"step": "Rh(hfac)(CO)2* → Rh(CO)2* + hfac*", "rev-vdW-DF2": [0.13, 0.87, 3.9, 5.5, 6.6], "r²SCAN+rVV10": [0.09, 0.89, 3.7, 5.3, 6.4], "optB88-vdW": [0.23, 0.9, 3.6, 5.2, 6.4], "RPBE": [0.11, 0.88, 3.8, 5.4, 6.5], "bonds_at_the_saddle": "Rh–O 2.37 Å", "log10_prefactor": 13.1}, {"step": "Rh(hfac)(CO)2* → Rh(CF3C(O)CC(CF3)O)(CO)2* + H*", "rev-vdW-DF2": [0.29, 1.36, 0.4, 2.7, 4.3], "r²SCAN+rVV10": [0.29, 1.48, -0.8, 1.7, 3.5], "optB88-vdW": [0.41, 1.49, -0.9, 1.6, 3.4], "RPBE": [0.26, 1.28, 1.3, 3.4, 5.0], "bonds_at_the_saddle": "C–H 1.58 Å", "log10_prefactor": 14.7}, {"step": "Rh(hfac)(CO)2* → Rh(hfac)(CO)2(g)", "rev-vdW-DF2": [3.38, 3.38, -16.6, -10.3, -5.9], "r²SCAN+rVV10": [4.25, 4.25, -25.9, -17.9, -12.4], "optB88-vdW": [3.41, 3.41, -16.9, -10.5, -6.1], "RPBE": [0.41, 0.41, 13.0, 13.1, 13.1], "log10_prefactor": 19.5}], "CO*": [{"step": "CO* → CO(g)", "values": "as above"}, {"step": "CO* → C* + O*", "rev-vdW-DF2": [0.96, 2.8, -16.9, -11.8, -8.2], "r²SCAN+rVV10": [0.79, 2.83, -17.2, -12.1, -8.4], "optB88-vdW": [1.0, 2.84, -17.4, -12.2, -8.5], "RPBE": [1.24, 3.04, -19.5, -13.9, -10.0], "bonds_at_the_saddle": "C–O 1.86 Å", "log10_prefactor": 12.8}], "hfac*": [{"step": "hfac* → CHC(CF3)O* + CF3CO*", "rev-vdW-DF2": [-0.02, 0.72, 6.4, 7.7, 8.6], "r²SCAN+rVV10": [-0.02, 0.78, 5.7, 7.1, 8.1], "optB88-vdW": [0.06, 0.77, 5.8, 7.2, 8.2], "RPBE": [-0.26, 0.6, 7.7, 8.8, 9.5], "bonds_at_the_saddle": "C–C 1.93 Å", "log10_prefactor": 14.0}, {"step": "hfac* → CF3C(O)CC(CF3)O* + H*", "rev-vdW-DF2": [0.19, 0.84, 6.0, 7.4, 8.3], "r²SCAN+rVV10": [0.27, 0.91, 5.3, 6.8, 7.8], "optB88-vdW": [0.23, 0.94, 5.0, 6.5, 7.6], "RPBE": [-0.14, 0.83, 6.2, 7.5, 8.4], "bonds_at_the_saddle": "C–H 1.66 Å", "log10_prefactor": 14.8}], "C2H5*": [{"step": "C2H5* → CH3CH* + H*", "rev-vdW-DF2": [-0.36, 0.3, 10.5, 10.8, 11.1], "r²SCAN+rVV10": [-0.46, 0.25, 11.0, 11.2, 11.4], "optB88-vdW": [-0.18, 0.41, 9.3, 9.9, 10.3], "RPBE": [-0.21, 0.45, 8.9, 9.5, 10.0], "bonds_at_the_saddle": "C–H 1.58 Å", "log10_prefactor": 13.5}, {"step": "C2H5* → C2H4* + H*", "values": "as above"}, {"step": "C2H5* → CH2* + CH3*", "rev-vdW-DF2": [0.04, 0.98, 3.4, 5.0, 6.2], "r²SCAN+rVV10": [-0.12, 0.97, 3.5, 5.2, 6.3], "optB88-vdW": [0.26, 1.12, 1.9, 3.8, 5.1], "RPBE": [0.4, 1.2, 1.0, 3.1, 4.5], "bonds_at_the_saddle": "C–C 1.99 Å", "log10_prefactor": 13.6}]}, "the_precursor_alone": {"about": "One dose and purge of the precursor on the clean face at 400 °C, in rev-vdW-DF2's simulation.", "gases_given_off_less_taken_up_per_nm2": {"CO(g)": 10, "Rh(hfac)(CO)2(g)": -3.1, "CF3CHO(g)": 2.0, "HF(g)": 0.38, "H2(g)": 0.37}, "left_on_each_nm2": {"CF*": 5.8, "F*": 2.0, "CF3*": 1.5}, "one_of_its_routes": "Rh(hfac)(CO)2(g) → Rh(s) + CF3CHO(g) + 1/2 CF3* + 3 CO(g) + 3/2 CF*", "steps": [{"step": "Rh(hfac)(CO)2(g) → Rh(hfac)(CO)2*", "values": "as above"}, {"step": "Rh(hfac)(CO)2* → Rh(hfac)(CO)* + CO*", "values": "as above"}, {"step": "Rh(hfac)(CO)* → Rh(CO)* + hfac*", "rev-vdW-DF2": [0.21, 5.8, 7.0, 7.9], "r²SCAN+rVV10": [0.14, 0.6, 6.5, 7.6, 8.3], "optB88-vdW": [0.28, 0.72, 5.1, 6.4, 7.4], "RPBE": [0.25, 0.81, 4.2, 5.7, 6.7], "bonds_at_the_saddle": "Rh–O 2.77 Å", "log10_prefactor": 12.8}, {"step": "hfac* → CF3C(O)CC(CF3)O* + H*", "values": "as above"}, {"step": "CF3C(O)CC(CF3)O* → CC(CF3)O* + CF3CO*", "rev-vdW-DF2": [-0.26, 0.64, 6.4, 7.5, 8.3], "r²SCAN+rVV10": [-0.39, 0.61, 6.8, 7.8, 8.5], "optB88-vdW": [-0.15, 0.74, 5.4, 6.7, 7.6], "RPBE": [-0.13, 0.85, 4.2, 5.6, 6.7], "bonds_at_the_saddle": "C–C 1.95 Å", "log10_prefactor": 13.1}, {"step": "CC(CF3)O* → CF3CO* + C*", "rev-vdW-DF2": [-0.1, 0.69, 6.0, 7.2, 8.1], "r²SCAN+rVV10": [-0.23, 0.67, 6.2, 7.4, 8.2], "optB88-vdW": [-0.08, 0.71, 5.8, 7.0, 7.9], "RPBE": [0.02, 0.7, 5.9, 7.1, 8.0], "bonds_at_the_saddle": "C–C 2.03 Å", "log10_prefactor": 13.3}, {"step": "CF3CO* + H* → CF3CHO*", "rev-vdW-DF2": [0.45, 0.7, 4.9, 6.3, 7.2], "r²SCAN+rVV10": [0.49, 0.74, 4.5, 5.9, 6.9], "optB88-vdW": [0.36, 0.69, 5.0, 6.3, 7.3], "RPBE": [0.43, 0.67, 5.2, 6.5, 7.4], "bonds_at_the_saddle": "C–H 1.38 Å", "log10_prefactor": 12.4}, {"step": "CF3CHO* → CF3CHO(g)", "rev-vdW-DF2": [1.24, 1.24, 5.6, 7.7, 9.2], "r²SCAN+rVV10": [1.63, 1.63, 1.5, 4.4, 6.4], "optB88-vdW": [1.29, 1.29, 5.1, 7.4, 8.9], "RPBE": [0.15, 0.15, 13.0, 13.1, 13.1], "log10_prefactor": 18.7}, {"step": "CF3CO* → CF3* + CO*", "rev-vdW-DF2": [-0.88, 1.38, -0.8, 1.7, 3.5], "r²SCAN+rVV10": [-0.92, 1.41, -1.0, 1.5, 3.3], "optB88-vdW": [-0.89, 1.4, -0.9, 1.6, 3.4], "RPBE": [-0.99, 1.37, -0.7, 1.8, 3.6], "bonds_at_the_saddle": "C–C 2.02 Å", "log10_prefactor": 13.9}, {"step": "CF3* → CF2* + F*", "times": "1/2", "rev-vdW-DF2": [-0.09, 0.35, 9.2, 9.8, 10.3], "r²SCAN+rVV10": [-0.21, 0.34, 9.3, 9.9, 10.3], "optB88-vdW": [-0.09, 0.34, 9.3, 9.9, 10.4], "RPBE": [0.11, 0.45, 8.1, 8.9, 9.5], "bonds_at_the_saddle": "C–F 1.94 Å", "log10_prefactor": 12.9}, {"step": "Rh(CO)* → Rh* + CO*", "rev-vdW-DF2": [0.14, 0.35, 9.2, 9.9, 10.3], "r²SCAN+rVV10": [0.17, 0.31, 9.6, 10.2, 10.6], "optB88-vdW": [0.18, 0.34, 9.3, 9.9, 10.4], "RPBE": [0.25, 0.42, 8.5, 9.3, 9.8], "bonds_at_the_saddle": "Rh–C 2.54 Å", "log10_prefactor": 12.9}, {"step": "CF2* → CF* + F*", "times": "1/2", "rev-vdW-DF2": [-0.68, 0.38, 9.0, 9.7, 10.2], "r²SCAN+rVV10": [-0.83, 0.38, 9.0, 9.7, 10.2], "optB88-vdW": [-0.67, 0.36, 9.2, 9.8, 10.3], "RPBE": [-0.57, 0.43, 8.5, 9.2, 9.8], "bonds_at_the_saddle": "F–C 1.85 Å", "log10_prefactor": 13.0}, {"step": "CO* → CO(g)", "times": "3", "values": "as above"}, {"step": "C* + F* → CF*", "rev-vdW-DF2": [-0.44, 1.05, 1.6, 3.5, 4.9], "r²SCAN+rVV10": [-0.21, 1.28, -0.8, 1.5, 3.2], "optB88-vdW": [-0.41, 1.06, 1.5, 3.4, 4.8], "RPBE": [-0.61, 0.95, 2.6, 4.4, 5.6], "bonds_at_the_saddle": "C–F 1.92 Å", "log10_prefactor": 12.8}, {"step": "Rh* → Rh(s)", "values": "as above"}]}, "by_thermodynamics": {"about": "Each reactant's most favourable overall reaction by itself or with the film, whatever its rate, among the calculated solids and this network's gases, by rev-vdW-DF2's free energy at 300 °C.", "Rh(hfac)(CO)2": {"reaction": "Rh(hfac)(CO)2(g) → RhF3(s) + 4 C(s) + CHF3(g) + 2 CO2(g)", "electronic energy, and free energy at 200, 300 and 400 °C with each gas at 1 bar, in eV": {"rev-vdW-DF2": [-2.44, -3.49, -3.69, -3.89], "r²SCAN+rVV10": [-2.92, -3.97, -4.17, -4.37], "optB88-vdW": [-2.77, -3.82, -4.02, -4.22], "RPBE": [-1.55, -2.6, -2.8, -3.0]}, "agreement": "The functionals agree on the sign at 300 °C, where they differ by up to 1.37 eV, or 37% of its mean size."}, "Zn(C2H5)2": {"reaction": "Rh(s) + Zn(C2H5)2(g) → RhZn(s) + 3/2 C(s) + 5/2 CH4(g)", "electronic energy, and free energy at 200, 300 and 400 °C with each gas at 1 bar, in eV": {"rev-vdW-DF2": [-3.01, -3.75, -3.89, -4.02], "r²SCAN+rVV10": [-3.35, -4.09, -4.23, -4.36], "optB88-vdW": [-3.02, -3.77, -3.9, -4.03], "RPBE": [-2.58, -3.32, -3.46, -3.59]}, "agreement": "The functionals agree on the sign at 300 °C, where they differ by up to 0.77 eV, or 20% of its mean size."}}, "decomposition_in_the_gas": {"method": "Single points in Gaussian bases in our DFT code, on PBE0-D3(BJ) structures, for the single steps that a search with the learned potential OrbMol-v2 found likeliest. Saddles have transition-state theory's rates, and bonds that break without one a ceiling, from rejoining at every collision. The rates are for 10 Pa of the vapour in 100 Pa of N2, and are forward ones alone, so less is lost where the products rejoin. Surfaces, chains and routes of several steps aren't counted, and can be far faster. Against 5 measured rates of silanes' and aluminium alkyls' eliminations at high pressure, the rates were off by a mean factor of 18.1 in ωB97M-V, 19.8 in PBE0-D3(BJ) and 86.0 in r²SCAN-D4. As free-energy barriers, in ωB97M-V, 8 differences between them of over 0.2 eV (0.68 on average) were 29% off, and 100% had the right sign. So ωB97M-V missed our pass mark (tenfold, with differences under 50% off and 85% right in sign). No transition metal's rate was checked, nor the slowing at low pressure. These rates aren't in the simulation.", "Rh(hfac)(CO)2": {"fastest_at_400_°C": "Rh(hfac)(CO)2 → Rh(hfac)(CO) + CO", "log10 of a ceiling on the calculated channels' forward rate per second at 200, 300 and 400 °C": {"ωB97M-V": [-3.6, 0.2, 2.9], "PBE0-D3(BJ)": [-6.6, -2.2, 0.8], "r²SCAN-D4": [-8.3, -3.6, -0.4], "ωB97M(2)": [-6.4, -2.1, 1.0], "CCSD(T)": [-5.9, -1.6, 1.3]}}, "Zn(C2H5)2": {"fastest_at_400_°C": "Zn(C2H5)2 → Zn(C2H5) + C2H5", "doubts": ["The total lacks Zn(C2H5)2 → Zn(CH3CH) + C2H6, which has no rate but may be faster."], "log10 of a ceiling on the calculated channels' forward rate per second at 200, 300 and 400 °C": {"ωB97M-V": [-8.5, -4.7, -1.7], "PBE0-D3(BJ)": [-8.0, -4.0, -0.7], "r²SCAN-D4": [-6.4, -2.9, 0.0], "ωB97M(2)": [-8.7, -5.0, -2.1], "CCSD(T)": [-8.4, -4.7, -2.1]}}}}, "simulated_growth": {"about": "Simulated every 25 °C. Growth is the metal's atoms a nm² in the last cycle, and counts from 0.15. It's unlimited, as in chemical vapour deposition, if it's over 30 or if a dose of the precursor by itself still deposits over a quarter as much after 200 to 1,900 s of it, on the shared steps, which lack any traps or routes that this cycle's add. That deposit may then still be changing, by tenfold or more. What one reactant deposits otherwise is named at about that share, and etching is a net loss of the metal. Such rates assume an endless supply of gas. Self-limited growth needn't be saturated, since the cycle may clear the residues that stop a reactant by itself. A window is where growth is self-limited, the metal's share of the deposit is within 9 at.% of the film's, the precursor doesn't go on depositing with its residues, and no foreign solid is named. One is named only if it's favoured at the end of every dose (in unlimited growth, of the precursor's), among the elements and the incomplete set of compounds, nearly all binary, that were calculated. The face also has to hold over one atom a nm² of each of its foreign elements, even if only in whole ligands, so a solid may be favoured within a window too. Of several, the one that gains most for each of its atoms is named, though another may be more stable. Wherever growth passed those tests as self-limited, up to five cycles were also run with the precursor's dose 100 times as long, and likewise with that of any co-reactant with Al or Zn. The precursor's part of a deposit is its metal, and that co-reactant's is all the rest. Unless that part was then under 4.5 atoms a nm², or under 7.5 times the usual growth, whole runs followed with the dose 10 and 100 times as long, and one that swings gives its mean. A rise from one length to the next is steep if each usual dose's length adds over 0.15 atoms a nm², and over a quarter of the usual growth. Growth doesn't count as self-limited where that part passes 45 atoms a nm² (80 for the precursor on a metal, with a co-reactant of Si or B, or with one of Al or Zn where the precursor alone deposits under 0.15) with or after a steep rise, even if it then levels off. Where the hundredfold dose gave under 45, but over 13.5 and over 22.5 times the usual growth, a dose 1,000 times as long was run too, which counts only if its own rise is steep. All those runs start from the clean face, which a longer dose can poison sooner, so a rise can be missed. The amounts are given up to 400 °C, and not for the further runs. All four functionals put every checked deposition from a halide, a carbonyl or RuO4 too far uphill, by about half of its enthalpy's mean size, so a lack of growth, or etching, may be false even where they agree.", "doubt": "The precursor's carbon has no sink in the model's main runs, so any that stays shuts the face, and limits the growth by assumption. A lack of deposition by the precursor alone, or a window's upper end, is therefore no sign that it's stable. In the other limit, if its carbon can also become graphite with no barrier, which may be too easy, the precursor alone still stops up to 650 °C in rev-vdW-DF2. Other residues, or fragments that don't reach bare C, can still shut the face, so that is no sign of stability either. Zn leaves as fast as its vapour pressure in the model allows at 50 °C in rev-vdW-DF2; 200 to 650 °C in r²SCAN+rVV10. That rate is an upper bound, and the pressure can be several powers of ten off, so any etching, onset or end of growth there is unsure. Near or below the simulated amounts of CHC*, DFT's layers rebuild the face or react, so their saturation is unsure, and a real face may go on reacting.", "rev-vdW-DF2": {"outcomes": {"50 to 300 °C": "no growth of Rh, with solid C favoured", "325 to 400 °C": "self-limited growth, with solid C favoured", "425 to 450 °C": "no growth of Rh, with solid C favoured", "475 to 650 °C": "self-limited growth, with solid C favoured"}, "°C": [100, 150, 200, 250, 300, 350, 400], "Rh in a cycle": [0, 0, 0, 0, 0.055, 0.93, 0.32], "Rh from the precursor alone, with no sink for its carbon": [0, 0, 0, 0, 0, 0, 0], "Rh from the precursor alone, if its residues can form solids, and its carbon graphite, with no barrier": [0, 0, 0, 0, 0, 0, 0], "still_changing_in_the_last_cycle": "50 °C", "C left in broken ligands by its first dose": [6.3, 7.3, 10, 12, 7.9, 7.4, 7.3], "at_300_°C_where_the_cycles_give_no_growth": {"left_on_each_nm2": {"Zn*": 16, "CF*": 7.4, "C2*": 0.91, "CHC*": 0.41}, "most_limiting_step": "C2H2* → C2H2(g), in the dose and purge of Zn(C2H5)2. Its barrier on the bare face is 2.86 eV. Made ten times faster both ways, it raises the growth a few cycles later from 0.055 to 1.9, the most of 27 tried that pile up no residue. Over the last 20 of 200 more cycles the mean growth is 1.9 with that haste, and 0.055 without."}}, "r²SCAN+rVV10": {"outcomes": {"50 to 100 °C": "no growth of Rh, with solid C favoured", "125 °C": "no growth of Rh, with solid C favoured; the co-reactant by itself, from the clean face, goes on depositing its own metal", "150 to 425 °C": "the cycles deposit an excess of the co-reactant's metal, with solid C favoured; the co-reactant by itself, from the clean face, goes on depositing its own metal", "450 to 625 °C": "the cycles deposit an excess of the co-reactant's metal, off the film's composition, with solid C favoured; the co-reactant by itself, from the clean face, goes on depositing its own metal", "650 °C": "growth, with solid C favoured; the deposit rises steeply with a longer dose of Zn(C2H5)2, to several layers"}, "°C": [100, 150, 200, 250, 300, 350, 400], "Rh in a cycle": [0, 0, 0, 0, 0, 0, 0], "Zn in a cycle": [0.1, 2.7, 53, 630, 5000, 18000, 88000], "Rh from the precursor alone, with no sink for its carbon": [0.015, 0.0063, 0, 0, 0, 0, 0], "Rh from the precursor alone, if its residues can form solids, and its carbon graphite, with no barrier": [0.026, 0.0074, 0, 0, 0, 0, 0], "atoms from Zn(C2H5)2 alone, in one dose after a long exposure of the clean face": [0.053, 2.6, 52, 630, 5200, 31000, 140000], "still_changing_in_the_last_cycle": "75 and 425 to 450 °C", "C left in broken ligands by its first dose": [6.9, 7.1, 8.1, 12, 12, 7.8, 7.6], "at_125_°C_where_the_cycles_give_no_growth": {"left_on_each_nm2": {"Zn*": 16, "CH3C*": 6.1, "Zn(C2H5)*": 4.3, "CC(CF3)O*": 0.92}}}, "optB88-vdW": {"outcomes": {"50 to 250 °C": "no growth of Rh, with solid C favoured", "275 to 375 °C": "self-limited growth, with solid C favoured", "400 to 450 °C": "no growth of Rh, with solid C favoured", "475 to 650 °C": "self-limited growth, with solid C favoured"}, "°C": [100, 150, 200, 250, 300, 350, 400], "Rh in a cycle": [0, 0, 0, 0.038, 1.9, 1.9, 0], "Rh from the precursor alone, with no sink for its carbon": [0, 0, 0, 0, 0, 0, 0], "Rh from the precursor alone, if its residues can form solids, and its carbon graphite, with no barrier": [0.0059, 0, 0, 0, 0, 0, 0], "still_changing_in_the_last_cycle": "375 °C", "C left in broken ligands by its first dose": [6.5, 8.0, 11, 11, 7.4, 7.2, 7.1], "at_250_°C_where_the_cycles_give_no_growth": {"left_on_each_nm2": {"Zn*": 16, "CHC*": 2.8, "CH*": 1.6, "CH3C*": 1.3}, "most_limiting_step": "C2H2* → C2H2(g), in the dose and purge of Zn(C2H5)2. Its barrier on the bare face is 2.71 eV. Made ten times faster both ways, it raises the growth a few cycles later from 0.038 to 2, the most of 25 tried that pile up no residue. Over the last 20 of 200 more cycles the mean growth is 2 with that haste, and 0.038 without."}}, "RPBE": {"outcomes": {"50 to 650 °C": "no growth of Rh, with solid C favoured"}, "°C": [100, 150, 200, 250, 300, 350, 400], "Rh in a cycle": [0, 0, 0, 0, 0, 0, 0], "Rh from the precursor alone, with no sink for its carbon": [0, 0, 0, 0, 0, 0, 0], "Rh from the precursor alone, if its residues can form solids, and its carbon graphite, with no barrier": [0, 0, 0, 0, 0, 0, 0], "C left in broken ligands by its first dose": [0.51, 0.56, 0.65, 1.6, 1.7, 1.5, 1.4], "at_400_°C_where_the_cycles_give_no_growth": {"left_on_each_nm2": {"C*": 3.5, "C2*": 0.7}}}, "rev-vdW-DF2, if every adsorbate crowds every other": {"50 to 475 °C": "no growth of Rh, with solid C favoured", "500 to 650 °C": "self-limited growth, with solid C favoured"}}, "one_simulated_cycle": {"about": "Cycle 100 of rev-vdW-DF2's simulation at 375 °C, on each nm². Only the largest amounts are given.", "doses": [{"dose": "Rh(hfac)(CO)2", "gases_given_off_less_taken_up": {"Zn(g)": 3.0, "CO(g)": 2.1, "Rh(hfac)(CO)2(g)": -1.1, "H2(g)": 0.016}, "left_after_its_purge": {"CF*": 7.4, "Zn*": 1.7, "C2*": 1.3, "Zn(hfac)*": 1.0, "C*": 0.3}}, {"dose": "Zn(C2H5)2", "gases_given_off_less_taken_up": {"C2H4(g)": 380000, "Zn(C2H5)2(g)": -290000, "Zn(g)": 290000, "H2(g)": 210000, "C2H6(g)": 140000, "C2H2(g)": 58000, "Zn(C2H5)(hfac)(g)": 1.0}, "left_after_its_purge": {"CF*": 7.4, "Zn*": 5.7, "C2*": 1.3, "C*": 0.39}}]}, "simulated_window_up_to_400_°C": {"rev-vdW-DF2": "none", "r²SCAN+rVV10": "none", "optB88-vdW": "none", "RPBE": "none", "agreement": "No functional has one.", "rev-vdW-DF2, if every adsorbate crowds every other": "none", "self-limited growth, without the window's other conditions": {"rev-vdW-DF2": "325 to 400 °C", "r²SCAN+rVV10": "none", "optB88-vdW": "275 to 375 °C", "RPBE": "none"}}}